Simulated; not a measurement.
{"formula": "TiMnFe", "space_group": "Imma", "property": "orbital make-up of the electronic states", "method": {"name": "r²SCAN, with Löwdin's projections of the states", "program": "our DFT code", "known_error": "In our tests on 61 crystals, our DFT code and VASP agreed within 0.05 eV on a centre and 1 point on a share nine times in ten, but another choice of orbitals often changes a share by 10 to 60% of itself, and typically moves a centre by 0.1 eV, or by 0.3 for an early metal's d and 0.7 for a metal's p."}, "notes": ["Our DFT code projects the states on free atoms' orbitals, made orthogonal by Löwdin's method, and our own script averages over energy, so counts and shares are approximate.", "A shell's centre is the mean energy of the middle 80% of its filled states, over all its element's atoms, and its marks are the means around their 10% and 90% points. Its count includes its share of the bonds, so a formally empty shell has one too.", "Energies are from the Fermi level, and states are counted down to −12 eV, or −17 for Ti 3d. A shell may have gaps between its marks, so its centre is a mean and needn't be a level. Weight in a distant band can pull a mark far out, and the centre too.", "Densities of states are of both spins, and are converged to about 5%, except beside narrow peaks and in dips. Those at the Fermi level are averaged over about 0.1 eV, so beside a steep edge they take in its tail.", "The rest of the states lies in shells that aren't named, such as most elements' outer s, or in no orbital, as between the atoms. Most metals' empty p shells aren't projected on, so their neighbours' counts and shares take in part of that weight.", "The remaining notes are on the crystal's structure and ground state.", "r²SCAN puts the magnetic metals Cr, Fe and Co too low in energy beside many of their compounds, so one that has been made can seem unstable, most of all where that element is among its competing phases.", "r²SCAN can give a metal moments that are too large, or that the real one lacks, and can choose the wrong order."], "values": {"filled_shells": {"Ti 3d": {"electrons_per_atom": 2.9, "centre_eV": -1.74, "lower_mark_eV": -3.7, "upper_mark_eV": -0.7}, "Mn 3d": {"electrons_per_atom": 5.9, "centre_eV": -2.04, "lower_mark_eV": -3.8, "upper_mark_eV": -0.6}, "Fe 3d": {"electrons_per_atom": 6.8, "centre_eV": -2.23, "lower_mark_eV": -4.0, "upper_mark_eV": -0.8}}, "states_at_the_fermi_level_per_eV_per_atom": 0.64, "mean_states_per_eV_per_atom_in_ranges_from_the_fermi_level": {"−1.5 to 0 eV": 1.52, "−0.3 to 0 eV": 0.64, "0 to 0.3 eV": 0.52, "0 to 1.5 eV": 0.92}, "shares_at_the_fermi_level_percent": {"Mn 3d": 34, "Fe 3d": 27, "Ti 3d": 20, "the rest": 20}, "states_at_the_fermi_level_per_eV_per_atom_of_its_element": {"Ti 3d": 0.38, "Mn 3d": 0.65, "Fe 3d": 0.51}}, "structure": {"cell": {"a": 4.967, "b": 4.763, "c": 6.823}, "sites": [["Ti", "4e", 0, 0.25, 0.6257], ["Mn", "4c", 0.25, 0.25, 0.25], ["Fe", "4a", 0, 0, 0]], "relaxed_in": "r²SCAN", "starting_structure": "a calculated one from the Alexandria database"}, "ground_state": {"method": "r²SCAN", "program": "our DFT code", "energy_above_hull_meV_per_atom": 23, "magnetic_order": "ferrimagnetic"}, "notes_on_the_results": {"notes": ["Within 1.5 eV of the Fermi level the density of states, per eV and atom and averaged over about 0.1 eV, is highest (2.63) at −1.25 eV. It stays above half of that from −1.78 to −0.68 eV, which reaches beyond those 1.5 eV. Within 1.5 eV of the Fermi level it is lowest (0.49) at +0.25 eV."]}, "run_times": {"this_property": ["Our DFT code, r²SCAN single point with density of states (6 atoms, 9×9×9 k-mesh, 17×17×17 k-mesh for the density of states, spin-polarised): 42 s on 16 vCPUs (AMD EPYC)."]}}